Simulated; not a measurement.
{"solid": "Nb3Al", "about": "A crystal that was tested as a rival to conductors in their atomic layer deposition. It may be unstable, or no solid at these temperatures. It was relaxed from a database's structure, with no shaking. No other forms were searched, so this needn't be the lowest or the usual one.", "method": "Plane-wave PAW DFT, with no Hubbard U or spin–orbit coupling. rev-vdW-DF2 made the structures, and the other functionals are single points on those. Each energy had a search for lower electronic states, and is extrapolated to no smearing. optB88-vdW is close kin to rev-vdW-DF2, so their agreement shows little, and RPBE has no dispersion, which leaves layered and molecular crystals strained or unbound. Every functional's thermal terms come from rev-vdW-DF2's harmonic phonons (by phonopy), at a fixed volume, with no electronic, magnetic or configurational entropy. Melting, sublimation and other changes of phase are ignored.", "lab_check": "Against 26 measured enthalpies of formation of silicides and aluminides, the mean absolute error was 0.032 eV an atom (5.9% of the mean size) in rev-vdW-DF2, 0.046 (8.6%) in r²SCAN+rVV10, 0.049 (9.1%) in optB88-vdW and 0.026 (4.8%) in RPBE. In rev-vdW-DF2, 226 differences between them of over 0.1 eV an atom (0.29 on average) were 15% off, and 100% had the right sign. So rev-vdW-DF2 met our pass mark (0.07 eV an atom and 15%, with differences under 50% off and 85% right in sign). Other solids weren't checked.", "formation_in_eV_an_atom": {"from": "solid Nb and solid Al", "static_energy": {"rev-vdW-DF2": -0.174, "r²SCAN+rVV10": -0.22, "optB88-vdW": -0.173, "RPBE": -0.189}, "agreement_on_that": "The methods agree on the sign, and range over 0.05 eV an atom, or 25% of their mean.", "enthalpy_at_298_K": {"rev-vdW-DF2": -0.173, "r²SCAN+rVV10": -0.22, "optB88-vdW": -0.172, "RPBE": -0.188}, "free_energy_at_200_°C": {"rev-vdW-DF2": -0.174, "r²SCAN+rVV10": -0.22, "optB88-vdW": -0.172, "RPBE": -0.188}, "free_energy_at_300_°C": {"rev-vdW-DF2": -0.174, "r²SCAN+rVV10": -0.22, "optB88-vdW": -0.172, "RPBE": -0.188}, "free_energy_at_400_°C": {"rev-vdW-DF2": -0.174, "r²SCAN+rVV10": -0.22, "optB88-vdW": -0.172, "RPBE": -0.188}}, "in_rev-vdW-DF2": {"space_group": "Pm-3n (223)", "volume_in_Å³_an_atom": 17.31, "shortest_distances_in_Å": {"Al–Nb": 2.892, "Nb–Nb": 2.587}, "structure": {"cell": {"a_Å": 5.174, "b_Å": 5.174, "c_Å": 5.174, "alpha": 90.0, "beta": 90.0, "gamma": 90.0}, "fractional_positions": "Al 0.0000 0.0000 0.0000; Al 0.5000 0.5000 0.5000; Nb 0.2500 0.0000 0.5000; Nb 0.7500 0.0000 0.5000; Nb 0.0000 0.5000 0.2500; Nb 0.0000 0.5000 0.7500; Nb 0.5000 0.7500 0.0000; Nb 0.5000 0.2500 0.0000"}, "phonons": {"atoms_in_the_supercell": 32, "highest_in_cm⁻¹_with_no_LO–TO_splitting": 292, "zero_point_energy_in_eV_an_atom": 0.031, "entropy_at_298_K_in_J/K_a_mole_of_formula_units": 137.3}}, "run_times": ["rev-vdW-DF2 relaxation of a crystal (8 atoms): 5 s on 16 vCPUs (AMD EPYC).", "rev-vdW-DF2 single point, with a search for lower electronic states (8 atoms): 11 s on 16 vCPUs (AMD EPYC).", "r²SCAN+rVV10 single point, with a search for lower electronic states (8 atoms): 20 s on 16 vCPUs (AMD EPYC).", "optB88-vdW single point, with a search for lower electronic states (8 atoms): 16 s on 16 vCPUs (AMD EPYC).", "RPBE single point, with a search for lower electronic states (8 atoms): 13 s on 16 vCPUs (AMD EPYC).", "rev-vdW-DF2 forces for phonopy's finite displacements, in the DFT code (32 atoms): 21 s on 16 vCPUs (AMD EPYC)."]}